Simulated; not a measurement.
{"formula": "K2CoCl4F2", "space_group": "C2/m", "property": "refractive index and optical absorption", "method": {"name": "r²SCAN+U by independent particles, moved to HSE06's gap, without excitons, local fields, phonons or spin–orbit coupling", "program": "dft", "known_error": "We have no test on magnets, and in our tests on 54 other crystals with direct gaps over 1.2 eV, it missed the refractive index measured below the gap by 3% on average."}, "notes": ["The onsets share the error of HSE06's gap. In our tests on 44 magnetic insulators of 3d metals, HSE06 missed the measured gap, mostly an edge of absorption, by 0.7 eV on average, and was usually too wide.", "The remaining notes are on the crystal's structure and ground state.", "In our tests on five chlorides and bromides, the gap in r²SCAN with a U was up to 1.5 eV too narrow. We have tested no fluoride, whose gap may be several eV too narrow.", "r²SCAN+U can choose the wrong magnetic order, or give one to a crystal that really has none."], "caution": "Some of these results are doubtful; see the notes after them.", "structure": {"cell": {"a": 11.107, "b": 6.725, "c": 6.709, "beta": 126.46}, "sites": [["K", "4i", 0.249, 0, 0.7935], ["Co", "2a", 0, 0, 0], ["Cl", "8j", 0.0289, 0.238, 0.2619], ["F", "4i", 0.1965, 0, 0.1431]], "relaxed_in": "r²SCAN+U (U = 2.3 eV on Co)", "starting_structure": "a calculated one from the Alexandria database"}, "values": {"refractive_index_at_long_wavelengths": 1.93, "electronic_permittivity": 3.73, "refractive_index_at_589_nm": 2.25, "refractive_index_at_589_nm_by_polarisation": {"nearly perpendicular to the bc plane": 1.74, "at 7° from c": 2.43, "along b": 2.49}, "birefringence_at_long_wavelengths": 0.37, "birefringence_at_589_nm": 0.751, "abbe_number": null, "onset_of_direct_absorption_at_1_per_μm_eV": 1.96, "onset_above_band_gap_eV": 0.19, "onset_of_direct_absorption_at_10_per_μm_eV": 2.41, "direct_absorption_at_589_nm_per_μm": 1.7, "efficiency_of_an_ideal_solar_cell_0.5_μm_thick_by_direct_absorption_percent": 21.1}, "ground_state": {"method": "r²SCAN+U", "program": "dft", "energy_above_hull_meV_per_atom": 123, "magnetic_order": "antiferromagnetic"}, "notes_on_the_results": {"notes": ["Every transition is moved up by 0.94 eV, which makes the least direct gap 1.78 eV, as in HSE06. That is also its band gap, to within 0.02 eV.", "The transition across r²SCAN+U's least direct gap is forbidden or nearly so: its Kane energy 2|p|²/m is under 0.01 eV. No transition at that point up to 3.0 eV higher has a mean Kane energy of 1 eV.", "Some polarisation reaches 1 per μm at 1.89 eV, and at 3.01 eV all of them do, a spread of 1.13 eV. The first polarisation lies along b and the last nearly perpendicular to the bc plane, 90° apart.", "Up to 9 eV, the mean ε₂, smoothed by 0.1 eV, has 7 peaks, of which the lowest in energy and the most prominent are 3.4 at 2.5 eV, 4.5 at 3.6 eV, 2.5 at 5.3 eV and 2.5 at 5.9 eV.", "Light of 589 nm lies above the direct gap, so the index there is the real part of a complex one, which we haven't tested and which can change fast with the wavelength. The mean index doesn't rise from 656 nm to 486, where it is 2.17 and 1.88, so it has no Abbe number.", "Sunlight (AM1.5G) offers 20.6 mA/cm² above the band gap of 1.77 eV, of which a film 500 nm thick on a mirror, with no reflection at its front, absorbs 15.7. With only the radiative loss of a perfect absorber with that gap, a film's efficiency would be 21.1%. That is as uncertain as the absorption near the edge.", "The shift exceeds the gap that it corrects, so the strength of the absorption near the edge is uncertain. Where that absorption is strong, the index is uncertain too, even at long wavelengths. In a magnet one shift for all transitions is crude, and those within an ion's own shell, which colour many such crystals, are missing."]}, "run_times": {"this_property": ["HSE06 single point with band energies (18 atoms, 24 k-points, bands at 4 k-points, spin-polarised): 89 s on 16 vCPUs (Intel Xeon).", "r²SCAN+U single point with independent-particle optics (18 atoms, 96 k-points, 24-point k-mesh for the optics, 163 bands, k·p interpolation between the k-points, spin-polarised): 2.8 min on 16 vCPUs (Intel Xeon).", "r²SCAN+U single point with independent-particle optics (18 atoms, 96 k-points, 1 k-point for the optics, 37 empty bands, spin-polarised): 87 s on 16 vCPUs (Intel Xeon).", "Together these used 92 vCPU-minutes."]}}